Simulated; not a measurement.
{"material": "R-3c Zr₃O(10-11) on Pm-3m YMg(110)", "family": "joints between two conductors", "design": {"substrate": "YMg", "film": "Zr3O", "fit": 1}, "method": "One abrupt interface between two stoichiometric slabs in vacuum, at 0 K, with the film strained to the substrate. Indices are on the axes of each space group's standard setting. Each crystal was relaxed beforehand in r²SCAN+rVV10 in VASP. The learned potential PET-MAD ranked its faces and endings, and with D3 chose the arrangement, and but for magnetic metals and some other magnets set the film's thinning and inner displacements and each slab's far face, which DFT holds as they are. r²SCAN+rVV10 in our DFT code (PAW, 480 eV, dipole correction) relaxed up to 6 Å on each side of the interface, and the same atoms of each slab alone, for up to three pairs of endings. The values are those of the pair with the highest work of separation less the cost of its two cuts, which is the potential's less what the bare slabs gain in DFT.", "check_against_measurements": {"summary": "The works were compared with published values for 30 pairs. The 6 pairs of solid elements, whose values rest on estimated surface energies, were 0.27 J/m² off (root mean square), but the 24 of a metal on a carbide, nitride or boride, mostly measured as liquid drops and then raised by 28% (the median by which the solid metals' calculated surface energies exceed their liquids' measured surface tensions), were 1.3 J/m² too high on average, and their differences hardly beat predicting none (1.15 against 1.26 J/m²). The work functions of 41 faces, nearly all of elements, were 0.31 eV off, and 0.11 eV too low on average. Works between other compounds, and the distance, are unchecked. About a fifth of the library was added after this comparison: most of its magnets, ordered alloys and semimetals, every crystal of over 24 atoms, and those with Pr, Nd or a noble gas.", "properties": {"work of separation": {"bar": "missed, with an error in a change of 1.18 J/m², against a bar of 0.45 and 1.44 for predicting no change", "least_change_taken_as_resolved": "1.45 J/m²"}, "contact potential": {"bar": "missed, with an error in a change of 0.41 eV, against a bar of 0.30 and 0.82 for predicting no change", "least_change_taken_as_resolved": "0.45 eV"}}}, "warnings": ["Nothing tests how far the two crystals would react in time, or whether this interface could be grown. Other faces, endings or oxygen contents can give very different values."], "caution": "Some of these results are doubtful; see the notes after them.", "substrate": {"formula": "YMg", "space_group": "Pm-3m", "lattice_lengths_A": [3.802, 3.802, 3.802], "face": "(110)", "cells_in_the_ending": 1, "outer_planes_before_relaxing": "YMg, YMg at 2.7 Å", "on_the_relaxed_bare_face": "each element's outermost atom lies at a depth of 0.0 Å for Mg and 0.2 Å for Y", "bare_work_function_eV": 3.73}, "film": {"formula": "Zr3O", "space_group": "R-3c", "lattice_lengths_A": [5.644, 5.644, 15.541], "face": "(10-11)", "cells_in_the_ending": 1, "outer_planes_before_relaxing": "Zr, Zr at 0.7 Å, O at 1.2 Å, Zr at 1.6 Å", "on_the_relaxed_bare_face": "each element's outermost atom lies at a depth of 0.0 Å for Zr and 0.9 Å for O", "note": "The lattice lengths are the unstrained crystal's, and the bare levels the strained film's.", "bare_work_function_eV": 3.22}, "fit": "4 cells of Zr₃O(10-11) on 6 of YMg(110), with [10-1-2] along [1-10], in 122.7 Å² and 140 atoms; the film is strained by +1.1% and −1.0% in the plane and +0.0% along its normal", "values": {"work_of_separation_J_per_m2": 2.38, "shortest_distance_across_A": 2.39, "contact_potential_eV": -0.5}, "standard_errors": {"work_of_separation_J_per_m2": 0.04, "contact_potential_eV": 0.05, "shortest_distance_across_A": 0.06}, "definitions": {"work_of_separation_J_per_m2": "The energy to part the interface into two relaxed slabs, with the film still strained.", "shortest_distance_across_A": "The shortest distance between an atom of the substrate and one of the film.", "contact_potential_eV": "The film's work function less the substrate's, on the bare faces that join.", "standard_errors": "Rough allowances for tied endings, a field in a slab, charge in r²SCAN's bands or a semimetal's gap on the k-mesh. They aren't statistical, and leave out the method's own error."}, "search": ["the learned potential PET-MAD, with D3's dispersion, relaxed 30 placings of 3 pairs of endings, and has a work of separation of 2.40 J/m² for this one", "YMg ends, before relaxing and in one cell of its face, in YMg, YMg at 2.7 Å", "Zr₃O ends, before relaxing and in one cell of its face, in Zr, Zr at 0.7 Å, O at 1.2 Å, Zr at 1.6 Å"], "other_endings": ["in the same DFT with Zr₃O ending in Zr, O at 0.4 Å, Zr at 0.9 Å, Zr at 1.6 Å, which ranks 0.08 J/m² behind: contact potential −0.60 eV and work of separation 2.31 J/m², with a bare work function of 3.13 eV for Zr₃O and O–Y nearest across (its joined cell's furthest atom, of Mg, moved 1.74 Å; less sure, for a rearranged joined cell)", "in the same DFT with Zr₃O ending in O, Zr at 0.4 Å, Zr at 1.2 Å, Zr at 1.9 Å, which ranks 0.22 J/m² behind: contact potential −0.05 eV and work of separation 2.34 J/m², with a bare work function of 3.68 eV for Zr₃O and O–Y nearest across (its joined cell's furthest atom, of Y, moved 1.45 Å; less sure, for a rearranged joined cell)", "another pair of endings ties with the first, in this ranking or in the potential's alone, so its values could have come first"], "bonding": "shortest distance across 2.39 Å (O–Y, the film's atom first); contacts within 1.17 times their covalent radii and 0.7 Å of both atoms' shortest: O–Y 3.3 per nm² at 2.39–2.48 Å, Zr–Mg 11.4 per nm² at 2.79–3.47 Å, Zr–Y 4.1 per nm² at 3.12–3.25 Å", "structure": {"cell_A": [[0.0, 10.755, 0.0], [-11.407, 0.0, 0.0], [0.0, 0.0, 38.4]], "symbols": "Y Mg Y Mg Y Mg Y Mg Y Mg Y Mg Y Mg Y Mg Y Mg Y Mg Y Mg Y Mg Y Mg Y Mg Y Mg Y Mg Y Mg Y Mg Y Mg Y Mg Y Mg Y Mg Y Mg Y Mg Y Mg Y Mg Y Mg Y Mg Y Mg Y Mg Zr O Zr Zr Zr O Zr Zr Zr O Zr Zr Zr O Zr Zr Zr O Zr Zr Zr O Zr Zr Zr O Zr Zr Zr O Zr Zr Zr O Zr Zr Zr O Zr Zr Zr O Zr Zr Zr O Zr Zr Zr O Zr Zr Zr O Zr Zr Zr O Zr Zr Zr O Zr Zr Zr O Zr Zr Zr O Zr Zr Zr O Zr Zr Zr O Zr Zr", "substrate_atoms": 60, "positions_from_the_learned_potential_A": [[-7.61, 10.74, 7.78], [-5.71, 2.68, 7.62], [-7.61, 2.69, 10.28], [-5.7, 10.75, 10.37], [-7.6, 0.0, 13.0], [-5.7, 2.69, 13.0], [-7.68, 2.79, 15.52], [-5.95, 0.16, 15.74], [-6.5, 10.35, 19.19], [-5.99, 2.76, 18.17], [-7.61, 5.37, 7.78], [-5.71, 8.06, 7.62], [-7.61, 8.06, 10.28], [-5.7, 5.38, 10.37], [-7.6, 5.38, 13.0], [-5.7, 8.07, 13.0], [-7.5, 8.05, 16.1], [-5.64, 5.34, 16.06], [-8.47, 4.73, 18.98], [-4.84, 7.79, 18.54], [-3.8, 10.74, 7.78], [-1.9, 2.68, 7.62], [-3.81, 2.69, 10.28], [-1.9, 10.75, 10.37], [-3.8, 0.0, 13.0], [-1.9, 2.69, 13.0], [-3.68, 2.68, 15.77], [-1.62, 10.67, 15.61], [-3.57, 0.08, 17.86], [-1.61, 2.57, 18.63], [-3.8, 5.37, 7.78], [-1.9, 8.06, 7.62], [-3.81, 8.06, 10.28], [-1.9, 5.38, 10.37], [-3.8, 5.38, 13.0], [-1.9, 8.07, 13.0], [-3.98, 8.23, 15.44], [-2.07, 5.47, 15.71], [-3.53, 5.0, 19.06], [-2.07, 7.97, 17.67], [-0.0, 10.74, 7.78], [-9.51, 2.68, 7.62], [-0.0, 2.69, 10.28], [-9.51, 10.75, 10.37], [0.0, 0.0, 13.0], [-9.51, 2.69, 13.0], [-11.31, 2.68, 15.83], [-9.51, 10.63, 15.59], [-0.4, 10.38, 19.02], [-8.91, 1.21, 18.04], [-0.0, 5.37, 7.78], [-9.51, 8.06, 7.62], [-0.0, 8.06, 10.28], [-9.51, 5.38, 10.37], [0.0, 5.38, 13.0], [-9.51, 8.07, 13.0], [-11.31, 7.99, 15.57], [-9.39, 5.45, 15.68], [-0.04, 5.41, 18.14], [-9.68, 8.06, 18.54], [-4.34, 3.86, 30.78], [-11.08, 8.21, 30.56], [-3.69, 6.96, 30.15], [-1.67, 4.47, 29.43], [-0.7, 7.36, 28.72], [-2.58, 6.21, 28.3], [-4.42, 5.01, 27.87], [-9.15, 7.94, 27.14], [-1.58, 5.47, 26.38], [-11.1, 4.25, 25.96], [-0.66, 8.41, 25.55], [-10.2, 5.95, 24.78], [-9.23, 8.86, 24.07], [-11.07, 7.67, 23.62], [-1.55, 6.47, 23.24], [-3.41, 4.03, 22.47], [-10.11, 6.9, 21.63], [-2.6, 5.77, 21.28], [-0.74, 4.47, 21.03], [-1.48, 7.43, 20.32], [-10.04, 3.86, 30.78], [-5.38, 8.21, 30.56], [-9.39, 6.96, 30.15], [-7.37, 4.47, 29.43], [-6.41, 7.36, 28.72], [-8.28, 6.21, 28.3], [-10.12, 5.01, 27.87], [-3.45, 7.94, 27.14], [-7.29, 5.47, 26.38], [-5.39, 4.25, 25.96], [-6.36, 8.42, 25.55], [-4.5, 5.96, 24.8], [-3.51, 8.89, 24.05], [-5.39, 7.7, 23.65], [-7.28, 6.49, 23.23], [-9.09, 4.06, 22.46], [-4.42, 6.95, 21.76], [-8.2, 5.72, 21.26], [-6.21, 4.48, 21.13], [-7.23, 7.44, 20.29], [-7.19, 9.23, 30.78], [-2.53, 2.83, 30.56], [-6.54, 1.58, 30.15], [-4.52, 9.85, 29.43], [-3.56, 1.99, 28.72], [-5.43, 0.83, 28.3], [-7.27, 10.39, 27.87], [-0.6, 2.56, 27.14], [-4.44, 0.1, 26.38], [-2.54, 9.63, 25.96], [-3.5, 3.03, 25.55], [-1.64, 0.58, 24.81], [-0.66, 3.49, 24.06], [-2.54, 2.28, 23.65], [-4.44, 1.08, 23.22], [-6.32, 9.43, 22.47], [-1.62, 1.49, 21.74], [-5.48, 0.37, 21.28], [-3.58, 9.78, 20.88], [-4.31, 1.99, 20.32], [-1.49, 9.23, 30.78], [-8.23, 2.83, 30.56], [-0.84, 1.58, 30.15], [-10.22, 9.85, 29.43], [-9.26, 1.99, 28.72], [-11.14, 0.83, 28.3], [-1.57, 10.39, 27.87], [-6.3, 2.56, 27.14], [-10.14, 0.1, 26.38], [-8.25, 9.63, 25.96], [-9.22, 3.03, 25.55], [-7.37, 0.58, 24.79], [-6.38, 3.47, 24.1], [-8.24, 2.3, 23.63], [-10.13, 1.1, 23.21], [-0.56, 9.4, 22.45], [-7.3, 1.62, 21.68], [-11.15, 0.38, 21.25], [-9.2, 9.91, 21.02], [-10.26, 2.22, 20.32]], "relaxed_positions_A": [[-7.61, 10.74, 7.78], [-5.71, 2.68, 7.62], [-7.61, 2.69, 10.28], [-5.7, 10.75, 10.37], [-7.6, 0.0, 13.0], [-5.7, 2.69, 13.0], [-7.7, 2.78, 15.54], [-5.92, 0.17, 15.74], [-6.46, 10.35, 19.29], [-6.0, 2.73, 18.21], [-7.61, 5.37, 7.78], [-5.71, 8.06, 7.62], [-7.61, 8.06, 10.28], [-5.7, 5.38, 10.37], [-7.6, 5.38, 13.0], [-5.7, 8.07, 13.0], [-7.49, 8.12, 16.08], [-5.67, 5.35, 16.11], [-8.43, 4.74, 18.99], [-4.89, 7.78, 18.49], [-3.8, 10.74, 7.78], [-1.9, 2.68, 7.62], [-3.81, 2.69, 10.28], [-1.9, 10.75, 10.37], [-3.8, 0.0, 13.0], [-1.9, 2.69, 13.0], [-3.7, 2.68, 15.79], [-1.59, 10.74, 15.65], [-3.56, 0.1, 17.89], [-1.57, 2.57, 18.63], [-3.8, 5.37, 7.78], [-1.9, 8.06, 7.62], [-3.81, 8.06, 10.28], [-1.9, 5.38, 10.37], [-3.8, 5.38, 13.0], [-1.9, 8.07, 13.0], [-3.93, 8.25, 15.43], [-2.09, 5.47, 15.74], [-3.54, 4.99, 19.18], [-2.09, 8.0, 17.76], [-0.0, 10.74, 7.78], [-9.51, 2.68, 7.62], [-0.0, 2.69, 10.28], [-9.51, 10.75, 10.37], [0.0, 0.0, 13.0], [-9.51, 2.69, 13.0], [-11.29, 2.74, 15.87], [-9.57, 10.63, 15.54], [-0.39, 10.35, 19.1], [-8.92, 1.03, 18.0], [-0.0, 5.37, 7.78], [-9.51, 8.06, 7.62], [-0.0, 8.06, 10.28], [-9.51, 5.38, 10.37], [0.0, 5.38, 13.0], [-9.51, 8.07, 13.0], [-11.36, 8.02, 15.58], [-9.38, 5.49, 15.72], [-0.05, 5.5, 18.19], [-9.58, 8.08, 18.53], [-4.34, 3.86, 30.84], [-11.08, 8.21, 30.62], [-3.7, 6.96, 30.21], [-1.67, 4.47, 29.49], [-0.71, 7.36, 28.77], [-2.58, 6.21, 28.35], [-4.42, 5.01, 27.92], [-9.16, 7.94, 27.19], [-1.59, 5.47, 26.43], [-11.1, 4.25, 26.02], [-0.65, 8.4, 25.6], [-10.21, 5.93, 24.82], [-9.24, 8.84, 24.12], [-11.07, 7.65, 23.67], [-1.55, 6.46, 23.29], [-3.4, 4.0, 22.53], [-10.13, 6.89, 21.67], [-2.58, 5.72, 21.33], [-0.71, 4.42, 21.04], [-1.48, 7.4, 20.41], [-10.05, 3.86, 30.84], [-5.38, 8.21, 30.62], [-9.4, 6.96, 30.21], [-7.38, 4.47, 29.49], [-6.41, 7.36, 28.77], [-8.29, 6.21, 28.35], [-10.13, 5.01, 27.92], [-3.45, 7.94, 27.19], [-7.29, 5.47, 26.43], [-5.4, 4.25, 26.02], [-6.36, 8.42, 25.6], [-4.52, 5.94, 24.85], [-3.49, 8.86, 24.11], [-5.39, 7.68, 23.7], [-7.27, 6.48, 23.28], [-9.08, 4.04, 22.5], [-4.41, 6.93, 21.82], [-8.17, 5.68, 21.28], [-6.22, 4.43, 21.19], [-7.18, 7.39, 20.36], [-7.19, 9.23, 30.84], [-2.53, 2.83, 30.62], [-6.55, 1.58, 30.21], [-4.52, 9.85, 29.49], [-3.56, 1.98, 28.77], [-5.44, 0.83, 28.35], [-7.27, 10.39, 27.92], [-0.6, 2.56, 27.19], [-4.44, 0.1, 26.43], [-2.55, 9.63, 26.02], [-3.5, 3.03, 25.6], [-1.65, 0.57, 24.85], [-0.66, 3.47, 24.12], [-2.53, 2.27, 23.69], [-4.42, 1.08, 23.28], [-6.27, 9.4, 22.53], [-1.59, 1.5, 21.78], [-5.45, 0.33, 21.33], [-3.57, 9.73, 20.89], [-4.26, 1.94, 20.37], [-1.49, 9.23, 30.84], [-8.23, 2.83, 30.62], [-0.84, 1.58, 30.21], [-10.23, 9.85, 29.49], [-9.26, 1.98, 28.77], [-11.14, 0.83, 28.35], [-1.57, 10.39, 27.92], [-6.3, 2.56, 27.19], [-10.14, 0.1, 26.43], [-8.25, 9.63, 26.02], [-9.22, 3.03, 25.6], [-7.38, 0.56, 24.83], [-6.38, 3.46, 24.15], [-8.25, 2.3, 23.68], [-10.12, 1.11, 23.26], [-0.55, 9.38, 22.52], [-7.29, 1.6, 21.76], [-11.11, 0.36, 21.26], [-9.19, 9.84, 21.12], [-10.13, 2.13, 20.34]], "largest_force_eV_per_A": 0.042}, "notes_on_the_results": {"warnings": ["The joined cell has rearranged, moving an atom of Mg in YMg by 1.8 Å, and another search could end elsewhere."]}, "run_times": ["structure search with the learned potential PET-MAD and D3 (140 atoms): 266 s on 16 vCPUs (AMD EPYC).", "r²SCAN+rVV10 relaxation of a slab in our DFT code, 7 runs (60 to 140 atoms): 48 to 1,820 s each on 16 vCPUs (Intel Xeon).", "r²SCAN+rVV10 single point of a slab in our DFT code, 3 runs (140 atoms): 196 to 335 s each on 60 vCPUs (AMD EPYC, Intel Xeon).", "r²SCAN+rVV10 single point of a slab in our DFT code, 4 runs (60 to 80 atoms): 88 to 291 s each on 16 vCPUs (Intel Xeon)."]}